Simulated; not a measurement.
{"formula": "Cs5ReO6", "space_group": "C2/m", "property": "spin–orbit splittings at the band edges", "method": {"name": "r²SCAN with spin–orbit coupling", "program": "dft", "known_error": "In our tests on 11 semiconductors with no atom heavier than tellurium, r²SCAN's split-off energies were typically 5% under the measured ones (in Carrier and Wei, arXiv:cond-mat/0403409), while its gaps are usually too narrow, and its spin splittings have had only one test against measurement (Sakano et al., arXiv:1205.3005)."}, "notes": ["The bands, and so the gap, were made self-consistent with spin–orbit coupling, with no atom moved.", "The crystal has an inversion, which with time reversal keeps every level twofold, so no band's spins are split.", "Coordinates of k are in the reciprocal axes of the conventional cell.", "The remaining notes are on the crystal's structure and ground state.", "The gap in r²SCAN is typically 20 to 30% too narrow, by our tests."], "structure": {"cell": {"a": 6.94, "b": 12.063, "c": 6.686, "beta": 109.79}, "sites": [["Cs", "2a", 0, 0, 0], ["Cs", "4g", 0, 0.3375, 0], ["Cs", "4h", 0, 0.1675, 0.5], ["Re", "2d", 0, 0.5, 0.5], ["O", "4i", 0.3358, 0, 0.6783], ["O", "8j", 0.1696, 0.3891, 0.6737]], "relaxed_in": "r²SCAN", "starting_structure": "a calculated one, made by putting other elements into a structure from the Materials Project or the Crystallography Open Database and relaxing it with the learned potential PET-OMat"}, "values": {"r²SCAN_gap_without_the_coupling_eV": 2.71, "r²SCAN_gap_with_the_coupling_eV": 2.66, "valence_top_at": "near k = (0.11, 0, 0.31)", "conduction_bottom_at": "zone-boundary point k = (0, 1, 0)", "valence_spin_splitting_meV": 0, "valence_spin_splitting_coefficient_α_eV_Å": 0, "conduction_spin_splitting_meV": 0, "conduction_spin_splitting_coefficient_α_eV_Å": 0}, "ground_state": {"method": "r²SCAN", "program": "dft", "energy_above_hull_meV_per_atom": 0, "magnetic_order": "none"}, "notes_on_the_results": {"notes": ["Without the coupling, neither edge is a threefold level that lies clear of the other bands, so no split-off energy is given."]}, "run_times": {"this_property": ["r²SCAN+SOC single point with band energies (12 atoms, 36 k-points, with a search for the band edges over many further k-points): 22 s on 16 vCPUs (Intel Xeon)."]}}